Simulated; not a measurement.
{"formula": "BiCuO3", "space_group": "Pnma", "property": "Seebeck coefficient against doping and temperature", "of": {"carriers": "electrons"}, "method": {"name": "Boltzmann equation at a constant relaxation time, on HSE06's bands with spin–orbit coupling, as our own script fitted them to its levels and r²SCAN's", "program": "The DFT code and BoltzTraP2 26.3.1", "known_error": "In our tests on 16 doped crystals with gaps under 1 eV in r²SCAN, it missed 66 measured coefficients by 20 μV/K in the median, and nine in ten by under 70."}, "notes": ["BoltzTraP2 interpolated the bands from 287 k-points that symmetry leaves distinct, and misses further points near the edges by about 2 meV.", "Each mass is that of one parabolic band with as many electrons and the same conductivity or Seebeck coefficient.", "The values without an axis are for grains of all orientations side by side.", "While one sign of carrier conducts, the coefficient depends on how the relaxation time changes with energy, and not on its length. The second set of values has scattering in proportion to the density of states, which in doped crystals missed measurements by more, nearly always falling short, and sometimes had the wrong sign.", "Doping only moves the Fermi level in the static crystal's bands, which is crude at 10²¹ per cm³. Phonon drag and polarons are left out, and whether the crystal can be so doped or so heated isn't calculated.", "The remaining notes are on the crystal's structure and ground state.", "r²SCAN binds monovalent Cu in oxides too weakly against divalent Cu and the metal, by about 0.1 eV for each Cu atom in our test against measurement. So it makes Cu₂O unstable against CuO and Cu, though the real one is stable.", "r²SCAN puts Cu's and Ag's filled d levels too high, so such a compound's gap is typically 0.8 to 1.5 eV too narrow, and can close."], "caution": "Some of these results are doubtful; see the notes after them.", "structure": {"cell": {"a": 8.892, "b": 6.124, "c": 5.299}, "sites": [["Bi", "4c", 0.1832, 0.25, 0.5123], ["Cu", "4a", 0, 0, 0], ["O", "4c", 0.4266, 0.25, 0.6507], ["O", "8d", 0.1701, 0.4963, 0.8163]], "relaxed_in": "r²SCAN", "starting_structure": "a calculated one from the Alexandria database"}, "values": {"net_doping_per_cm3": [1e+18, 1e+19, 1e+20, 1e+21], "seebeck_coefficient_microvolt_per_K": {"300 K": [-664, -466, -271, -99], "600 K": [-744, -546, -348, -159], "900 K": [-779, -584, -386, -191]}, "seebeck_coefficient_with_scattering_by_density_of_states_microvolt_per_K": {"300 K": [-616, -418, -229, -75], "600 K": [-707, -508, -312, -128], "900 K": [-748, -554, -357, -166]}, "seebeck_coefficient_by_axis_microvolt_per_K": {"a": {"300 K": [-672, -474, -278, -97], "600 K": [-742, -544, -346, -153], "900 K": [-774, -577, -379, -182]}, "b": {"300 K": [-658, -460, -265, -101], "600 K": [-747, -549, -352, -166], "900 K": [-786, -592, -395, -201]}, "c": {"300 K": [-654, -456, -263, -103], "600 K": [-745, -547, -350, -164], "900 K": [-781, -590, -392, -198]}}, "conductivity_over_relaxation_time_1e18_per_ohm_m_s": {"300 K": [0.015, 0.15, 1.5, 13], "600 K": [0.013, 0.13, 1.3, 12], "900 K": [0.012, 0.12, 1.2, 11]}, "conductivity_over_relaxation_time_by_axis_1e18_per_ohm_m_s": {"a": {"300 K": [0.023, 0.23, 2.3, 21], "600 K": [0.02, 0.2, 2.0, 19], "900 K": [0.018, 0.18, 1.8, 16]}, "b": {"300 K": [0.014, 0.14, 1.4, 12], "600 K": [0.012, 0.12, 1.2, 11], "900 K": [0.011, 0.11, 1.1, 10]}, "c": {"300 K": [0.0083, 0.083, 0.79, 6.7], "600 K": [0.0069, 0.069, 0.68, 6.4], "900 K": [0.0063, 0.062, 0.62, 5.9]}}, "undoped_seebeck_coefficient_microvolt_per_K": {"900 K": 2}, "undoped_seebeck_coefficient_with_scattering_by_density_of_states_microvolt_per_K": {"900 K": 115}, "undoped_seebeck_coefficient_by_axis_microvolt_per_K": {"a": {"900 K": -491}, "b": {"900 K": 176}, "c": {"900 K": 383}}, "undoped_conductivity_over_relaxation_time_1e18_per_ohm_m_s": {"900 K": 0.00097}, "undoped_conductivity_over_relaxation_time_by_axis_1e18_per_ohm_m_s": {"a": {"900 K": 0.001}, "b": {"900 K": 0.0011}, "c": {"900 K": 0.00081}}, "undoped_carriers_of_each_sign_per_cm3": {"900 K": 4.2e+16}, "fermi_level_above_the_conduction_band_bottom_eV": {"300 K": [-0.14, -0.08, -0.01, 0.08], "600 K": [-0.33, -0.21, -0.09, 0.06], "900 K": [-0.54, -0.36, -0.18, 0.02]}, "conductivity_mass_in_electron_masses": {"300 K": [1.9, 1.9, 1.9, 2.1], "600 K": [2.1, 2.1, 2.2, 2.3], "900 K": [2.4, 2.4, 2.4, 2.6]}, "seebeck_mass_in_electron_masses": {"300 K": [3.7, 3.8, 3.7, 3.6], "600 K": [3.5, 3.5, 3.5, 3.3], "900 K": [3.1, 3.1, 3.1, 3.0]}, "highest_power_factor_over_relaxation_time_1e10_W_per_m_K2_s": {"300 K": 15, "600 K": 31, "900 K": 40}, "doping_at_that_power_factor_per_cm3": {"300 K": 4e+20, "600 K": 9e+20, "900 K": 1e+21}, "seebeck_coefficient_at_that_power_factor_microvolt_per_K": {"300 K": -159, "600 K": -165, "900 K": -191}, "gap_of_these_bands_eV": 1.58}, "ground_state": {"method": "r²SCAN", "program": "dft", "energy_above_hull_meV_per_atom": 28, "magnetic_order": "none"}, "notes_on_the_results": {"notes": ["The bands are r²SCAN's, corrected by a fit to HSE06's own levels at 62 k-points. Near the edges the fit misses a point that is left out of it by about 26 meV, on average.", "The bands have a gap of 1.58 eV, against a gap of 0.81 eV in r²SCAN with spin–orbit coupling.", "Within 0.3 eV of their bottom, the conduction bands have minima at a point near k = (0, 0.18, 0.17) (4 valleys), at the zone-boundary point k = (0, 0.5, 0.5) (one valley, 0.14 eV higher) and at Γ (one valley, 0.20 eV higher). Here k is in the reciprocal axes of the conventional cell. Near the valence band's top the fit misses one of HSE06's own levels by 104 meV. Valleys with a barrier of under 15 meV between them count as one.", "The undoped values hang on the gap, and the coefficient above all on the assumption that electrons and holes have the same relaxation time. At 900 K they hold only for a perfect crystal, since a real one's defects can outnumber so few carriers. At 300 and 600 K the gap is too wide for the sums to give them.", "The highest power factor is sought among the dopings of 10¹⁷ to 10²¹ per cm³ that give the coefficient the carriers' own sign, and leave the Fermi level within 0.5 eV of the gap. At 900 K it is still rising at one of those limits.", "The remaining notes are on the crystal's structure and ground state.", "The crystal's relaxation moved far from the starting structure."]}, "run_times": {"this_property": ["r²SCAN+SOC single point with band energies, 10 runs (20 atoms, 72 k-points): from 21 s (bands at 8 k-points) to 46 s (bands at 55 k-points) on 16 vCPUs (AMD EPYC), summing to 5.6 min.", "Gaussian-process model of a hybrid's correction to the bands, 5 runs: 1 to 3 s each on 4 vCPUs (Intel Xeon), summing to 11 s.", "HSE06+SOC single point with band energies, 9 runs (20 atoms, 18 k-points, bands at 6 k-points, light settings): 66 to 90 s each on 32 vCPUs (AMD EPYC), summing to 11 min.", "BoltzTraP2, band interpolation and Boltzmann transport (20 atoms, 10 bands, 287 irreducible k-points): 8 s on 4 vCPUs (Intel Xeon).", "BoltzTraP2, band interpolation and search for valleys (20 atoms, 10 bands, 287 irreducible k-points): 7 s on 4 vCPUs (Intel Xeon).", "Together these used 7.6 vCPU-hours."]}}